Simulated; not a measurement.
{"formula": "La2IrAgC", "space_group": "P4/mmm", "property": "relaxed structure and formation energy", "method": {"name": "r²SCAN", "program": "dft", "known_error": "On alloys and other crystals with few anions or none in our tests, it missed measured formation enthalpies by 0.05 eV per atom and volumes by 1.5% on average. Its competing phases and elements may have used any of our builds. Put on one zero, their energies agreed within 0.13 meV per atom in nine of ten, but about one magnetic run in fifty ended in another state."}, "notes": ["A learned potential took the relaxation's first steps, and DFT finished it. No distortion of lower symmetry was looked for, except any that an order of spins or orbitals brings, so the crystal may be unstable against one.", "The values with spin–orbit coupling rest on a further run, with no atom moved. All the others leave it out.", "The hull is built from a list of measured and predicted phases of these elements, in the same method. Most of those were relaxed by a learned potential and then loosely by DFT, which in a few left the potential's cell as it was.", "In our tests the cohesive energies of 22 transition metals missed by 0.4 eV per atom on average, and a compound carries its elements' errors in proportion.", "The states at the Fermi level are averaged over about 0.1 eV.", "Our list of phases has no other structure of this formula, so none was compared."], "structure": {"cell": {"a": 5.396, "c": 3.863}, "sites": [["La", "2e", 0, 0.5, 0.5], ["Ir", "1a", 0, 0, 0], ["Ag", "1c", 0.5, 0.5, 0], ["C", "1b", 0, 0, 0.5]], "relaxed_in": "r²SCAN", "before_relaxation": {"source": "a calculated one from the Open Quantum Materials Database", "space_group": "P4/mmm", "cell": {"a": 5.39, "c": 3.891}, "sites": [["La", "2e", 0, 0.5, 0.5], ["Ir", "1a", 0, 0, 0], ["Ag", "1c", 0.5, 0.5, 0], ["C", "1b", 0, 0, 0.5]]}}, "values": {"formation_energy_eV_per_atom": -0.518, "energy_above_hull_meV_per_atom": 0, "cohesive_energy_eV_per_atom": 5.61, "band_gap_eV": 0.0, "states_at_fermi_level_per_eV_per_atom": 0.36, "unenhanced_sommerfeld_coefficient_mJ_per_K2_per_mol_of_atoms": 0.84, "density_g_per_cm3": 8.71, "volume_Å3_per_atom": 22.49, "magnetic_order": "none", "formation_energy_with_spin_orbit_eV_per_atom": -0.52, "band_gap_with_spin_orbit_eV": 0.0, "states_at_fermi_level_with_spin_orbit_per_eV_per_atom": 0.36, "dimensions_of_bonding": 3, "is_polar": false, "nearest_neighbours_Å": {"Ir–C": 1.93, "La–C": 2.7, "La–Ag": 3.32}, "neighbours": {"La": "2 C at 2.70 Å (180° apart), 4 Ir at 3.32 Å, 4 Ag at 3.32 Å and 6 La (4 at 3.82 and 2 at 3.86 Å)", "Ir": "2 C at 1.93 Å (180° apart) and 8 La at 3.32 Å", "Ag": "8 La at 3.32 Å", "C": "2 Ir at 1.93 Å (180° apart) and 4 La at 2.70 Å [CIr₂La₄ octahedron]"}, "shortest_distances_of_other_pairs_Å": {"Ir–Ag": 3.82, "Ir–Ir": 3.86, "Ag–Ag": 3.86}, "lowest_mixture_of_other_formulas": [{"formula": "LaC2", "space_group": "I4/mmm", "share_of_atoms": 0.3, "formation_energy_eV_per_atom": -0.322, "structure_is_from": "the Materials Project"}, {"formula": "LaIr", "space_group": "P6_3/mmc", "share_of_atoms": 0.276, "formation_energy_eV_per_atom": -0.8, "structure_is_from": "Alexandria"}, {"formula": "La2IrAg", "space_group": "P2_1/m", "share_of_atoms": 0.249, "formation_energy_eV_per_atom": -0.613, "structure_is_by_analogy": true}, {"formula": "La14Ag51", "space_group": "P-6", "share_of_atoms": 0.176, "formation_energy_eV_per_atom": -0.253, "structure_is_from": "the Materials Project"}], "energy_above_that_mixture_meV_per_atom": -4}, "notes_on_the_results": {"notes": ["The formation energy is relative to double hcp La, fcc Ir, fcc Ag and graphite.", "No lower state came from starting with parallel spins."]}, "run_times": {"relaxation_and_ground_state": ["The learned potential PET-MAD, first guess at the structure, which DFT may not use (5 atoms): 12 s on 4 vCPUs (AMD EPYC).", "r²SCAN single point, 5 runs (5 atoms): from 5 s (72 k-points, spin-polarised) to 15 s (784 k-points) on 4 vCPUs (AMD EPYC), summing to 49 s.", "r²SCAN relaxation, 2 runs (5 atoms, 4 steps): 12 s (320 k-points) and 17 s (784 k-points) on 4 vCPUs (AMD EPYC).", "r²SCAN single point with band energies (5 atoms, 350 k-points, bands at 198 k-points): 15 s on 4 vCPUs (AMD EPYC).", "r²SCAN single point with density of states (5 atoms, 250 k-points, 2,000-point k-mesh for the density of states): 12 s on 4 vCPUs (AMD EPYC).", "r²SCAN+SOC single point with density of states (5 atoms, 250 k-points, 2,000-point k-mesh for the density of states): 17 s on 16 vCPUs (AMD EPYC).", "Together these used 12 vCPU-minutes."]}}